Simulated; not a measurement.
{"formula": "Ba2Cu3AuSb4", "space_group": "P-4m2", "property": "orbital make-up of the electronic states", "method": {"name": "r²SCAN, with Löwdin's projections of the states", "program": "our DFT code", "known_error": "In our tests on 61 crystals, our DFT code and VASP agreed within 0.05 eV on a centre and 1 point on a share nine times in ten, but another choice of orbitals often changes a share by 10 to 60% of itself, and typically moves a centre by 0.1 eV, or by 0.3 for an early metal's d and 0.7 for a metal's p."}, "notes": ["Our DFT code projects the states on free atoms' orbitals, made orthogonal by Löwdin's method, and our own script averages over energy, so counts and shares are approximate.", "A shell's centre is the mean energy of the middle 80% of its filled states, over all its element's atoms, and its marks are the means around their 10% and 90% points. Its count includes its share of the bonds, so a formally empty shell has one too.", "Energies are from the Fermi level, and states are counted down to −12 eV, or −17 for Ba 5p, Sb 5s and Sb 5p. A shell may have gaps between its marks, so its centre is a mean and needn't be a level. Weight in a distant band can pull a mark far out, and the centre too.", "Densities of states are of both spins, and are converged to about 5%, except beside narrow peaks and in dips. Those at the Fermi level are averaged over about 0.1 eV, so beside a steep edge they take in its tail.", "The rest of the states lies in shells that aren't named, such as most elements' outer s, or in no orbital, as between the atoms. Most metals' empty p shells aren't projected on, so their neighbours' counts and shares take in part of that weight.", "The empty d shell of Ba is projected on for the shares, and not for the counts.", "The d shell of Ba is wide enough to take in part of the neighbours' states, so its weight at the Fermi level can be too high.", "These states are calculated without spin–orbit coupling, which would split Au 5d, Ba 5p and Sb 5p."], "structure": {"cell": {"a": 4.763, "c": 10.76}, "sites": [["Ba", "2g", 0, 0.5, 0.243], ["Cu", "1a", 0, 0, 0], ["Cu", "2g", 0, 0.5, 0.621], ["Au", "1b", 0.5, 0.5, 0], ["Sb", "1c", 0.5, 0.5, 0.5], ["Sb", "1d", 0, 0, 0.5], ["Sb", "2g", 0, 0.5, 0.8667]], "relaxed_in": "r²SCAN", "starting_structure": "a calculated one from the Alexandria database"}, "values": {"filled_shells": {"Ba 5p": {"electrons_per_atom": 6.0, "centre_eV": -13.63, "lower_mark_eV": -13.8, "upper_mark_eV": -12.9}, "Cu 3d": {"electrons_per_atom": 9.8, "centre_eV": -2.96, "lower_mark_eV": -3.8, "upper_mark_eV": -2.0}, "Au 5d": {"electrons_per_atom": 9.7, "centre_eV": -4.77, "lower_mark_eV": -5.5, "upper_mark_eV": -3.0}, "Sb 5s": {"electrons_per_atom": 1.8, "centre_eV": -9.42, "lower_mark_eV": -10.9, "upper_mark_eV": -4.1}, "Sb 5p": {"electrons_per_atom": 4.1, "centre_eV": -2.94, "lower_mark_eV": -5.8, "upper_mark_eV": -0.6}}, "states_at_the_fermi_level_per_eV_per_atom": 0.34, "mean_states_per_eV_per_atom_in_ranges_from_the_fermi_level": {"−1.5 to 0 eV": 0.5, "−0.3 to 0 eV": 0.4, "0 to 0.3 eV": 0.3, "0 to 1.5 eV": 0.2}, "shares_at_the_fermi_level_percent": {"Sb 5p": 59, "Cu 3d": 13, "Ba 5d": 12, "Au 5d": 4, "Sb 5s": 4, "the rest": 8}, "states_at_the_fermi_level_per_eV_per_atom_of_its_element": {"Ba 5d": 0.2, "Cu 3d": 0.15, "Au 5d": 0.15, "Sb 5s": 0.031, "Sb 5p": 0.51}}, "ground_state": {"method": "r²SCAN", "program": "our DFT code", "energy_above_hull_meV_per_atom": 31, "magnetic_order": "none"}, "notes_on_the_results": {"notes": ["Within 1.5 eV of the Fermi level the density of states, per eV and atom and averaged over about 0.1 eV, is highest (0.68) at the lower end of that range. Within 1.5 eV of the Fermi level it is lowest (0.11) at +0.80 eV."]}, "run_times": {"this_property": ["Our DFT code, r²SCAN single point with density of states, 2 runs (10 atoms, 256 k-points, 1,176-point k-mesh for the density of states): 48 to 50 s each on 16 vCPUs (AMD EPYC).", "Of these, the runs added for the analysis of the shells (methods run: r²SCAN) used 13 vCPU-minutes.", "Of these, the runs added for the analysis of the Fermi level (methods run: r²SCAN) used 13 vCPU-minutes.", "A calculation may also rest on runs that weren't added for it."]}}